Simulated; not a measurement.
{"formula": "Ag0.5Cu0.5InSe2", "space_group": "I-42d", "property": "random alloy", "of": {"alloy": "Ag1-xCuxInSe2", "x": 0.5}, "method": {"name": "r²SCAN+rVV10 on a special quasirandom cell of 96 atoms, at 0 K and without the entropy of mixing; the gap is HSE06's without spin–orbit coupling, self-consistent on one k-point, plus what a dense mesh adds in the end members, and with degenerate band edges averaged", "program": "The DFT code, and icet 4.0 for the arrangement", "known_error": "In our tests on 14 alloys of tetrahedral semiconductors, the gap (with spin–orbit coupling, where that was calculated) was on average 0.2 eV narrower than the measured one (mostly at low temperature); outside the nitrides the bowing was on average 0.1 eV off, and usually too small; and six alloys' interaction parameters lay on average 0.03 eV from those fitted to phase diagrams, usually above."}, "notes": ["The gap with spin–orbit coupling is HSE06's, less the 0.04 eV that the coupling takes from the end members' gaps in r²SCAN+rVV10, in proportion.", "The distances are means over each shared site's 4 nearest atoms.", "The formation energy is relative to fcc Ag, fcc Cu, fcc In and trigonal Se."], "values": {"band_gap_eV": 0.83, "band_gap_with_spin_orbit_eV": 0.79, "gap_type": "direct", "valence_top_at": "Γ", "conduction_bottom_at": "Γ", "bowing_at_this_x_eV": 0.09, "end_members_gaps_in_this_structure_eV": {"AgInSe2": 0.93, "CuInSe2": 0.78}, "mixing_energy_meV_per_atom": 4.4, "interaction_parameter_eV_per_shared_site": 0.07, "formation_energy_eV_per_atom": -0.513, "density_g_per_cm3": 5.76, "volume_Å3_per_atom": 25.82, "volume_above_vegards_law_percent": -0.2, "mean_nearest_neighbour_distances_Å": {"Ag–Se": 2.62, "Cu–Se": 2.42}}, "measured": ["Measured on In2CuAgSe4 (alloy, I-42d): band gap 1.09 eV (film, 300 K, optical transmission).", "Measured on In2CuAgSe4 (alloy, I-42d): band gap 1.14 eV (film, optical absorption)."], "structure": {"cell": {"a": 5.918, "c": 11.799}, "sites": [[{"Ag": 0.5, "Cu": 0.5}, "4a", 0, 0, 0], ["In", "4b", 0, 0, 0.5], ["Se", "8d", 0.2374, 0.25, 0.125]], "relaxed_in": "r²SCAN+rVV10", "starting_structure": "one between the relaxed AgInSe2 and CuInSe2, both begun in the structure of AgInSe2, which is a measured one from the Crystallography Open Database"}, "ground_state": {"method": "r²SCAN+rVV10", "program": "dft", "energy_above_hull_meV_per_atom": 4}, "notes_on_the_results": {"notes": ["The structure is the supercell's average, in AgInSe2's symmetry, and the atoms lie up to 0.25 Å from its sites. A learned potential took the relaxation's first steps, and DFT finished it.", "Another structure of this formula, one from the Materials Project in space group I-4, is level with the crystal, and has nearly the same volume."]}, "run_times": {"this_property": ["r²SCAN+rVV10 single point, 5 runs (8 atoms): from 6 s (75 k-points, spin-polarised, light settings) to 20 s (200 k-points) on 4 vCPUs, summing to 59 s.", "r²SCAN+rVV10 relaxation (8 atoms, 75 k-points, 5 steps): 15 s on 4 vCPUs (Intel Xeon 6975P-C).", "r²SCAN+rVV10 single point with band energies, 3 runs (8 atoms, 5×5×5 k-mesh): from 12 s to 35 s (both of those: bands at 3 k-points) on 4 vCPUs, summing to 62 s.", "The learned potential PET-MAD, first guess at the structure, which DFT may not use (8 atoms): 14 s on 4 vCPUs (AMD EPYC).", "r²SCAN+rVV10 single point, 8 runs (8 atoms): from 11 s (200 k-points, light settings) to 24 s (432 k-points) on 4 vCPUs, summing to 2.2 min.", "r²SCAN+rVV10 relaxation, 2 runs (5 steps): 5 s (8 atoms, 200 k-points) and 3.6 min (96 atoms, 2×2×2 k-mesh) on 16 vCPUs.", "r²SCAN+rVV10 relaxation, 2 runs (8 atoms, 75 k-points): 10 s (2 steps) and 14 s (5 steps) on 4 vCPUs (Intel Xeon).", "r²SCAN+rVV10 single point with band energies, 3 runs: from 10 s (8 atoms, 245 k-points, bands at 105 k-points) to 30 s (8 atoms, 245 k-points, bands at 336 k-points) on 16 vCPUs, summing to 57 s.", "r²SCAN+rVV10 single point with band energies, 3 runs (8 atoms): from 8 s (12 k-points, bands at 1 k-point) to 17 s (245 k-points, bands at 3 k-points) on 4 vCPUs, summing to 33 s.", "The learned potential PET-MAD, relaxations of the shaken end members, with the choice of their supercell (96 atoms): 71 s on 4 vCPUs (AMD EPYC).", "HSE06 single point with band energies, 4 runs (8 atoms, bands at 1 k-point): from 9 s to 17 s (both of those: 75 k-points) on 16 vCPUs, summing to 54 s.", "icet and the learned potential PET-MAD, search for a special quasirandom structure, and its relaxation to start DFT from (96 atoms): 70 s on 4 vCPUs (AMD EPYC).", "r²SCAN+rVV10+SOC single point with band energies, 2 runs (8 atoms, 12 k-points, bands at 1 k-point): 20 to 22 s each on 4 vCPUs.", "HSE06 single point with unfolded bands (96 atoms, 1 k-point, bands at 1 k-point): 25 min on 32 vCPUs (Intel Xeon).", "Together these used 15 vCPU-hours.", "Its runs, timed or not, include those on its pure end members."]}}